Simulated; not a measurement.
{"series": "Knocking atoms off a monolayer of MoS₂, along the normal", "what_changes": "the kicked atoms", "about": "These values are gathered from the members' own records, and the series may have further members that aren't given here. A pair of members is compared in the methods that have both. The methods disagree on it if two put it in opposite orders, each by more than any stated margin, and it's otherwise too close to tell if one is within that margin. Signs are counted likewise. A percentage is null where the mean size is within the margin. Agreement between methods doesn't show that they're right.", "quantities": [{"quantity": "the least kick that takes it off, in eV", "methods_and_checks": ["Molecular dynamics in r²SCAN in VASP, on few k-points, with each threshold found to within 3%. Where surfaces are compared, each has one site, chosen for its few bonds to the host, and beside a foreign atom if any is. It needn't be the easiest site. A group's atoms all get the same velocity, and the threshold for a recoil of just one of them could be quite different. A sample was searched again in other functionals. Three thresholds in r²SCAN were checked against electron-beam damage. A threshold's largest part is the energy to free an atom, which was checked by 24 elements' cohesive energies, without zero-point or spin–orbit terms. In r²SCAN those are a mean of 0.36 eV (6%) off, and the differences between elements 0.51 eV (25%), of which 94% have the right sign. Those differences miss the mark of 20% that was set beforehand. The three thresholds meet theirs, which counts as a pass for a compound's bare sheet, though only one of them is such a sheet."], "members": [{"member": "Mo from atom 29, with 6 bonds to S", "note": "It probably has to squeeze past another atom.", "r²SCAN": 20.4}, {"member": "S from atom 33, with 3 bonds to Mo", "r²SCAN": 6.35}]}, {"quantity": "the frozen removal energy, in eV", "methods_and_checks": ["In VASP, on few k-points. The energy to take the kicked atoms far away with every atom frozen, theirs and the slab's, as single points on the r²SCAN structure. The slab and the free atoms are each neutral, and each the lowest that a few starting spins led to. The other methods start from r²SCAN's electronic states, and only rVV10 has long-range dispersion. Nothing relaxes, so it's more than a desorption energy. It can't be measured."], "members": [{"member": "Mo from atom 29, with 6 bonds to S", "r²SCAN": 13.7, "r²SCAN+rVV10": 14.03, "PBEsol": 15.32, "RPBE": 13.22, "HSE06": 13.87}, {"member": "S from atom 33, with 3 bonds to Mo", "r²SCAN": 6.03, "r²SCAN+rVV10": 6.25, "PBEsol": 6.65, "RPBE": 5.38, "HSE06": 6.08}], "agreement": {"margin": 0.1, "all methods": {"on_each_member's_sign": {"agree": 2, "disagree": 0}, "on_each_pair's_order": {"agree": 1, "disagree": 0}}, "r²SCAN+rVV10 against r²SCAN": {"on_each_member's_sign": {"agree": 2, "disagree": 0}, "on_each_pair's_order": {"agree": 1, "disagree": 0}, "mean_difference": 0.275, "mean_absolute_difference_as_percent_of_the_mean_size": 2.8, "mean_absolute_difference_in_changes_between_members_as_percent_of_their_mean_size": 1.4}, "PBEsol against r²SCAN": {"on_each_member's_sign": {"agree": 2, "disagree": 0}, "on_each_pair's_order": {"agree": 1, "disagree": 0}, "mean_difference": 1.12, "mean_absolute_difference_as_percent_of_the_mean_size": 11.4, "mean_absolute_difference_in_changes_between_members_as_percent_of_their_mean_size": 13.0}, "RPBE against r²SCAN": {"on_each_member's_sign": {"agree": 2, "disagree": 0}, "on_each_pair's_order": {"agree": 1, "disagree": 0}, "mean_difference": -0.565, "mean_absolute_difference_as_percent_of_the_mean_size": 5.7, "mean_absolute_difference_in_changes_between_members_as_percent_of_their_mean_size": 2.2}, "HSE06 against r²SCAN": {"on_each_member's_sign": {"agree": 2, "disagree": 0}, "on_each_pair's_order": {"agree": 1, "disagree": 0}, "mean_difference": 0.11, "mean_absolute_difference_as_percent_of_the_mean_size": 1.1, "mean_absolute_difference_in_changes_between_members_as_percent_of_their_mean_size": 1.6}}}]}